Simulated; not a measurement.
{"formula": "CdSbCl", "space_group": "Ima2", "property": "refractive index and optical absorption", "method": {"name": "r²SCAN+rVV10 by independent particles, moved to HSE06's gap, without excitons, local fields, phonons or spin–orbit coupling", "program": "dft", "known_error": "In our tests on 54 crystals with direct gaps over 1.2 eV, it missed the refractive index measured below the gap by 3% on average, while Abbe numbers were about a quarter too high, and absorption near the edge was often only half the measured."}, "notes": ["If p, d or f levels of Sb form a band edge, spin–orbit coupling mixes them, which can shrink the spread between polarisations.", "The onsets share the error of HSE06's gap. In our tests on 31 oxides and halides of Zn, Cd, Ga, In, Ge, Sn or Sb, HSE06's gap was nearly always narrower than the measured one, by 0.55 eV on average.", "Coordinates of k are in the reciprocal axes of the conventional cell."], "caution": "Some of these results are doubtful; see the notes after them.", "values": {"refractive_index_at_long_wavelengths": 2.83, "electronic_permittivity": 8.01, "refractive_index_at_589_nm": 3.09, "refractive_index_at_589_nm_by_polarisation": {"along a": 3.14, "along b": 3.4, "along c": 2.72}, "birefringence_at_long_wavelengths": 0.27, "birefringence_at_589_nm": 0.678, "abbe_number": null, "onset_of_direct_absorption_at_1_per_μm_eV": 0.85, "onset_above_band_gap_eV": 0.12, "onset_of_direct_absorption_at_10_per_μm_eV": 2.53, "direct_absorption_at_589_nm_per_μm": 6.2, "efficiency_of_an_ideal_solar_cell_0.5_μm_thick_by_direct_absorption_percent": 20.3}, "structure": {"cell": {"a": 4.2, "b": 10.785, "c": 7.551}, "sites": [["Cd", "4b", 0.25, 0.1659, 0], ["Sb", "4b", 0.25, 0.0864, 0.3449], ["Cl", "4b", 0.25, 0.631, 0.3041]], "relaxed_in": "r²SCAN+rVV10", "starting_structure": "a calculated one from the Alexandria database"}, "ground_state": {"method": "r²SCAN+rVV10", "program": "dft", "energy_above_hull_meV_per_atom": 74, "magnetic_order": "none"}, "notes_on_the_results": {"notes": ["Every transition is moved up by 0.27 eV, which makes the least direct gap 0.84 eV, as in HSE06. The band gap in HSE06 is 0.73 eV, and without phonons nothing is absorbed between the two.", "The transition across r²SCAN+rVV10's least direct gap, at the zone-boundary point k = (0, 1, 0), is allowed: its Kane energy 2|p|²/m is 1.49 eV, as a mean over polarisations (0.00 along a, 0.00 along b and 4.5 along c).", "Some polarisation reaches 1 per μm at 0.84 eV, and at 1.90 eV all of them do, a spread of 1.07 eV. By axis, it is first reached at 1.90 eV along a, 1.08 eV along b and 0.84 eV along c.", "Up to 8 eV, the mean ε₂, smoothed by 0.1 eV, has a peak of 14 at 4.7 eV.", "Light of 589 nm lies above the direct gap, so the index there is the real part of a complex one, which we haven't tested and which can change fast with the wavelength. The mean index rises by 0.2503 from 656 to 486 nm, for an Abbe number of 8.4, which doesn't count, since the crystal absorbs at or near those wavelengths.", "Sunlight (AM1.5G) offers 58.8 mA/cm² above the band gap of 0.73 eV, of which a film 500 nm thick on a mirror, with no reflection at its front, absorbs 49.0 by direct transitions. With only the radiative loss of a perfect absorber with that gap, a film's efficiency would be 20.3%.", "Spin–orbit coupling, which is left out, narrows the band gap by 0.07 eV, but hardly changes the least direct one.", "The remaining notes are on the crystal's structure and ground state.", "In r²SCAN+rVV10, a gap as narrow as this crystal's is often half the real one, or less."]}, "run_times": {"this_property": ["HSE06 single point with band energies (6 atoms, 128 k-points, bands at 1 k-point): 40 s on 16 vCPUs (Intel Xeon).", "r²SCAN+rVV10 single point with independent-particle optics (6 atoms, 288 k-points, 144-point k-mesh for the optics, 73 bands, k·p interpolation between the k-points): 91 s on 4 vCPUs (Intel Xeon).", "r²SCAN+rVV10 single point with independent-particle optics (6 atoms, 288 k-points, 1 k-point for the optics, 11 empty bands): 57 s on 4 vCPUs (Intel Xeon).", "Together these used 21 vCPU-minutes."]}}